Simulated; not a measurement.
{"formula": "TaNiRuPd", "space_group": "Pmmm", "property": "electric field gradients and quadrupole couplings", "method": {"name": "r²SCAN", "program": "our DFT code", "known_error": "In our tests on 74 crystals, none a known magnet or with a U, 83 quadrupole couplings lay typically 10% from the measured ones, but small ones can be far off, and in four salts with nearly degenerate d orbitals Fe's Mössbauer splittings were mostly 1.6 to 3 times too large."}, "notes": ["The gradients are for atoms at rest. Vzz is the tensor's principal value of largest size. A coupling is the size of eQVzz/h, for the isotope's tabulated quadrupole moment Q (Stone, IAEA, INDC(NDS)-0833, 2021).", "Spin–orbit coupling is left out, which can move the gradients at and beside Ta. In our tests it moved some heavy elements' by next to nothing, and Bi's in Bi₂Se₃ by over half.", "The gradient at Pd is what is left of large parts that cancel. In our repeats of gradients over 0.3 × 10²¹ V/m² that passed our other checks, our DFT code's and VASP's sizes differed by over a quarter at 3 of 36 sites of Pd and 12 of 55 of Pt.", "The gradient at Ni is less sure than the known error says. In our repeats of gradients over 0.3 × 10²¹ V/m² that passed our other checks, our DFT code's and VASP's sizes differed by over a quarter at 17 of 48 sites of Ni and 12 of 44 of Ir, against 4% of all others.", "The gradients are those of the magnetic state, whose order, uneven filling of the orbitals or slight distortion can give a site a gradient or an asymmetry that the structure's symmetry forbids. Where it makes a site's atoms differ, the largest is given. An NQR line leaves out the hyperfine field of that order, which would split it."], "caution": "Some of these results are doubtful; see the notes after them.", "values": {"sites": {"Ta": {"Vzz_1e21_V_per_m2": 2.37, "asymmetry": 0.66, "isotope": "181Ta", "quadrupole_coupling_size_MHz": 182, "highest_NQR_line_MHz": 37.2}, "Ni": {"Vzz_1e21_V_per_m2": 1.95, "asymmetry": 0.16, "Vzz_axis": "along b", "isotope": "61Ni", "quadrupole_coupling_size_MHz": 7.62, "highest_NQR_line_MHz": 3.83}, "Ru": {"Vzz_1e21_V_per_m2": -6.66, "asymmetry": 0.3, "isotope": "101Ru", "quadrupole_coupling_size_MHz": 74.1, "highest_NQR_line_MHz": 21.8}, "Pd": {"Vzz_1e21_V_per_m2": 5.72, "asymmetry": 0.18, "isotope": "105Pd", "quadrupole_coupling_size_MHz": 91.4, "highest_NQR_line_MHz": 27.2}}}, "structure": {"cell": {"a": 3.718, "b": 3.735, "c": 4.015}, "sites": [["Ta", "1a", 0, 0, 0], ["Ni", "1g", 0, 0.5, 0.5], ["Ru", "1f", 0.5, 0.5, 0], ["Pd", "1d", 0.5, 0, 0.5]], "relaxed_in": "r²SCAN", "starting_structure": "a calculated one from the Alexandria database"}, "ground_state": {"method": "r²SCAN", "program": "our DFT code", "energy_above_hull_meV_per_atom": 47, "magnetic_order": "ferromagnetic"}, "notes_on_the_results": {"notes": ["By Löwdin's projections, Ni's d orbitals hold 8.77 electrons, and dxy + dx²−y² − (dxz + dyz)/2 − dz² is 0.00, with z along the axis of Vzz. These counts move charge from anions to cations, so they compare only between sites with like neighbours, and to about 0.03 electron. A positive imbalance makes Vzz more positive, but uneven p orbitals, which aren't counted, often outweigh it.", "At Ta, Ru and Pd, a coarser mesh of k-points may change the gradient by up to a quarter, or by 0.04 × 10²¹ V/m² where it is small.", "The remaining notes are on the crystal's structure and ground state.", "DFT often gives a metal weak moments that the real one lacks, so this one's may not be real."]}, "run_times": {"this_property": ["Our DFT code, r²SCAN single point with electric field gradients, 2 runs (4 atoms, spin-polarised): 68 s (6,600 k-points) and 2.7 min (17,640 k-points) on 16 vCPUs (AMD EPYC).", "Our DFT code, r²SCAN single point (4 atoms, 4,050 k-points, spin-polarised): 51 s on 16 vCPUs (AMD EPYC).", "Together these used 75 vCPU-minutes."]}}